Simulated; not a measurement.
{"kind": "a ferroelectric domain wall in a random alloy", "material": "Al₀.₉₁₇B₀.₀₈₃N", "phase": "wurtzite (P6₃mc), whose non-polar parent has flat hexagonal layers. That phase is assumed, and needn't be the stable one, nor switch in practice", "condition": "on its own relaxed lattice", "wall": "180° wall on (11-20), the armchair inversion boundary", "method": "Plane-wave PAW DFT at 0 K, with no applied field and no zero-point energy, in the DFT code, whose builds are named with the runs below. The main method is r²SCAN+rVV10, on whose forces the structures were relaxed. The periodic cell has 240 sites and two walls, and is 23 Å long. It holds one random arrangement (number 1), with the guests spread evenly over the planes, and its lattice is the single domain's, relaxed in the host's shape. The wall's energy is the mean of four walls, from two cells in which the domains have changed places, so that the alloy's local preference for either domain cancels. One wall was then put at four places, 1.5 Å apart, which climbing elastic bands join, with the wall held flat, so that all the rows of atoms in one plane reverse together. A wall that moves row by row meets lower barriers. The learned potential PET-MAD proposed starts and steps. It relaxed 6 shaken copies of each single domain, 11 of each place of the wall and several starting paths for each band, and DFT tried the lowest. A copy of a single domain in which a row had reversed wasn't counted, though in a rich alloy one can be lower. The values in r²SCAN, PBEsol, LDA and HSE06 are single points on the main method's structures, stretched as each one's lattice of the pure host is, which tend to agree better than separate relaxations would. In a rich alloy the pure host's stretch leaves the other methods under stress. The DFT code's energies are on a shifted 2×2×1 k-mesh, at a cutoff of 540 eV (510 in HSE06). Its search for lower electronic states was on for each of those points, which were closed shells, without spin.", "numerical_checks": "One arrangement in a small cell is only a sample. Along one series of AlScN the wall's energy strayed from a smooth trend by up to about 20%. Barriers hold only for the cell that is named, since in AlN eight lone defects' effects on one changed by 100% of their mean size, on average, in a cell of twice the area.", "series": ["The 180° wall on (11-20), the armchair inversion boundary, in AlN alloyed with B, in arrangement 1, changing the share of its Al that is replaced", "The 180° wall on (11-20), the armchair inversion boundary, in AlN with about 8% of its Al replaced, in arrangement 1, changing the guests"], "lab_check": "No measured barrier or binding energy was found, nor any directly measured wall energy, so those are unchecked. The main method met five of six marks on walls' structure and gap, which were set beforehand. At GaN's (10-10) wall one domain's Ga layers lie 7.5 pm along c from the other's N layers, against a measured 8 ± 1 (7% less), and the wall expands by 4.7 pm, against 0 ± 4, which is the miss (1.7% of the planes' spacing; Labat et al., doi:10.1021/acsnano.5b03857). That plane is lower than (11-20), as is seen. The gap there is unchanged within 0.4%, where luminescence suggests a fall of 0.55% (arXiv:1607.04036). That met its mark only barely, so small changes of a gap shouldn't be trusted. In GaN with 31% Sc, the steps between facing columns are 2% larger for the metals, and 15% smaller for N, than those imaged in a film that its authors modelled at that share (arXiv:2312.08645).", "wall_energy_mJ_per_m2": {"r²SCAN+rVV10": 312, "r²SCAN": 298, "PBEsol": 305, "LDA": 321, "HSE06": 302}, "mean_barrier_of_the_three_steps_in_both_directions_mJ_per_m2": {"r²SCAN+rVV10": 273, "r²SCAN": 272, "PBEsol": 252, "LDA": 267, "HSE06": 270}, "agreement": "The methods agree on the sign of the wall's energy, and span 7% of the largest value. The methods agree on the sign of the mean barrier to one step of the wall, and span 8% of the largest value.", "frame": "The wall lies in the xy plane, with the domain A above it and B below, and a step moves it upwards, so that B grows. From the non-polar parent, A's cations are shifted against its anions towards +x, and B's towards −x, and at a 90° wall both towards +z as well. A row is a line of atoms along x.", "steps": [{"band": 1, "cations_in_the_rows_that_reverse": {"Al": 8}, "barrier_upwards_and_downwards_eV": {"r²SCAN+rVV10": [1.813, 1.801], "r²SCAN": [1.818, 1.803], "PBEsol": [1.654, 1.651], "LDA": [1.719, 1.718], "HSE06": [1.784, 1.773]}}, {"band": 2, "cations_in_the_rows_that_reverse": {"Al": 7, "B": 1}, "barrier_upwards_and_downwards_eV": {"r²SCAN+rVV10": [1.675, 1.929], "r²SCAN": [1.658, 1.927], "PBEsol": [1.623, 1.851], "LDA": [1.702, 1.92], "HSE06": [1.679, 1.956]}}, {"band": 3, "cations_in_the_rows_that_reverse": {"Al": 7, "B": 1}, "barrier_upwards_and_downwards_eV": {"r²SCAN+rVV10": [1.835, 1.594], "r²SCAN": [1.834, 1.587], "PBEsol": [1.676, 1.431], "LDA": [1.746, 1.505], "HSE06": [1.802, 1.531]}}], "in_r²SCAN+rVV10": {"lattice_Å": {"a": 3.061, "c": 4.908}, "shift_between_the_domains_as_a_share_of_the_pure_host's": 0.993, "wall's_area_in_the_cell_Å2": 104.1, "pure_host's_wall_energy_mJ_per_m2": 299, "bonds_and_charges": {"about": "An ion's neighbours are the counter-ions within 1.27 times the mean of its three shortest bonds.", "in_a_single_domain": {"Al": {"ions_by_number_of_neighbours": {"4": 110}, "shortest_mean_longest_bond_Å": [1.841, 1.884, 1.959], "least_and_most_Bader_charge": [2.49, 2.51]}, "N": {"least_and_most_Bader_charge": [-2.51, -2.27]}, "B": {"ions_by_number_of_neighbours": {"4": 10}, "shortest_mean_longest_bond_Å": [1.609, 1.667, 1.764], "least_and_most_Bader_charge": [2.17, 2.2]}}, "within_2.9_Å_of_the_walls": {"Al": {"ions_by_number_of_neighbours": {"4": 59}, "shortest_mean_longest_bond_Å": [1.812, 1.878, 1.967], "least_and_most_Bader_charge": [2.49, 2.51]}, "N": {"least_and_most_Bader_charge": [-2.51, -2.28]}, "B": {"ions_by_number_of_neighbours": {"4": 5}, "shortest_mean_longest_bond_Å": [1.585, 1.659, 1.745], "least_and_most_Bader_charge": [2.19, 2.22]}}}}, "gap_on_the_k-mesh,_which_misses_Γ,_in_a_single_domain_and_with_the_walls_eV": {"r²SCAN+rVV10": [5.6, 5.44], "HSE06": [6.37, 6.21]}, "structure_in_r²SCAN+rVV10": {"about": "The atoms within 2.9 Å of the plane where the domains were joined, in Å.", "cell": [[9.817, 0.0, 0.0], [0.0, 10.605, 0.0], [-0.004, 2.67, 23.036]], "atoms": ["Al -0.245 4.339 -2.316", "Al 2.319 6.087 -2.332", "N 0.409 6.088 -2.373", "N 2.972 4.327 -2.324", "Al -0.270 9.619 -2.340", "Al 2.170 0.787 -2.279", "N 0.284 0.798 -2.272", "N 2.760 9.623 -2.304", "B 4.584 4.344 -2.356", "Al 7.009 6.068 -2.318", "N 5.096 6.008 -2.457", "N 7.711 4.333 -2.286", "Al 4.629 9.568 -2.280", "Al 7.083 0.767 -2.241", "N 5.216 0.749 -2.277", "N 7.667 9.614 -2.328", "Al -0.341 1.696 -0.752", "Al 2.285 3.433 -0.820", "N 0.355 3.417 -0.819", "N 2.800 1.675 -0.786", "Al -0.260 6.977 -0.848", "Al 2.176 8.736 -0.785", "N 0.272 8.740 -0.799", "N 2.772 7.000 -0.787", "Al 4.698 1.762 -0.791", "Al 7.069 3.422 -0.818", "N 5.145 3.590 -0.998", "N 7.565 1.613 -0.619", "Al 4.672 6.979 -0.829", "Al 7.135 8.781 -0.763", "N 5.230 8.758 -0.724", "N 7.621 6.990 -0.783", "Al 0.330 9.685 0.814", "Al 2.903 0.816 0.849", "N -0.407 0.790 0.876", "N 2.264 9.694 0.818", "Al 0.435 4.335 0.802", "Al 2.866 6.098 0.833", "N -0.151 6.077 0.781", "N 2.352 4.333 0.815", "Al 5.364 9.774 0.870", "B 7.773 0.793 0.833", "N 4.802 0.957 0.957", "N 7.272 9.853 0.821", "Al 5.272 4.332 0.764", "Al 7.763 6.063 0.852", "N 4.774 6.100 0.841", "N 7.162 4.338 0.771", "Al 0.357 6.983 2.319", "Al 2.873 8.761 2.314", "N -0.168 8.760 2.332", "N 2.246 6.999 2.335", "Al 0.361 1.692 2.314", "Al 2.926 3.411 2.321", "N -0.219 3.447 2.294", "N 2.221 1.696 2.307", "Al 5.378 6.983 2.367", "Al 7.787 8.777 2.338", "N 4.769 8.762 2.342", "N 7.275 6.924 2.470", "B 5.397 1.680 2.236", "Al 7.718 3.446 2.269", "N 4.850 3.268 2.301", "N 7.079 1.621 2.147"]}, "run_times": ["r²SCAN+rVV10 relaxation of the unit cell, with starts or steps proposed by the learned potential PET-MAD, and its Berry phases (4 atoms): 26 s on 8 vCPUs (AMD EPYC).", "r²SCAN+rVV10 relaxations and elastic bands of a clean wall in the DFT code, with starts or steps proposed by the learned potential PET-MAD (60 atoms): 322 s on 8 vCPUs (AMD EPYC).", "r²SCAN+rVV10 single points, with a search for lower electronic states (60 atoms): 61 s on 8 vCPUs (AMD EPYC).", "r²SCAN+rVV10 relaxations of the alloy's two single domains, in the DFT code, with starts or steps proposed by the learned potential PET-MAD (240 atoms): 338 s on 16 vCPUs (AMD EPYC).", "r²SCAN+rVV10 relaxations of the alloy with the wall at one place, in the DFT code, with starts or steps proposed by the learned potential PET-MAD, 5 runs (240 atoms): 221 to 305 s each on 16 vCPUs (AMD EPYC, Intel Xeon).", "r²SCAN+rVV10 elastic bands of one step of the wall, in the DFT code, with starts or steps proposed by the learned potential PET-MAD, 3 runs (240 atoms): 1,331 to 2,895 s each on 16 vCPUs (AMD EPYC, Intel Xeon).", "r²SCAN+rVV10 single points, with a search for lower electronic states (240 atoms): 589 s on 16 vCPUs (AMD EPYC).", "r²SCAN relaxation of the unit cell, with starts or steps proposed by the learned potential PET-MAD, and its Berry phases (4 atoms): 22 s on 8 vCPUs (AMD EPYC).", "r²SCAN single points, with a search for lower electronic states (240 atoms): 462 s on 16 vCPUs (AMD EPYC).", "PBEsol relaxation of the unit cell, with starts or steps proposed by the learned potential PET-MAD, and its Berry phases (4 atoms): 20 s on 8 vCPUs (AMD EPYC).", "PBEsol single points, with a search for lower electronic states (240 atoms): 494 s on 16 vCPUs (Intel Xeon).", "LDA relaxation of the unit cell, with starts or steps proposed by the learned potential PET-MAD, and its Berry phases (4 atoms): 17 s on 8 vCPUs (AMD EPYC).", "LDA single points, with a search for lower electronic states (240 atoms): 231 s on 16 vCPUs (AMD EPYC).", "HSE06 relaxation of the unit cell, with starts or steps proposed by the learned potential PET-MAD (4 atoms): 19 s on 8 vCPUs (AMD EPYC).", "HSE06 single points, with a search for lower electronic states (240 atoms): 128 s on one H200."]}